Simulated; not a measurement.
{"formula": "Sn3SbAs4", "space_group": "Cmmm", "property": "Bader charges", "method": {"name": "r²SCAN, with Bader's analysis of the density", "program": "our DFT code", "known_error": "In our tests on over 100 crystals, our DFT code's and VASP's mean charges of an element differed by 0.01 e in the median, and by about 0.3 e at most, in perchlorates, where our DFT code's match a calculation with all the electrons."}, "notes": ["Sites are numbered by element in the order of the structure's list, and are given only where an element's atoms differ by 0.05 e or more.", "A Bader charge is not an oxidation state: in a salt it's usually smaller, and in an alloy it also counts how the atoms share the space.", "Our own script averages the atoms' charges, and gives any maximum of the density on a bond between two like atoms of a non-metal or metalloid to those atoms.", "Electrons between the atoms, as in an electride, count as an atom's unless the density has a maximum there.", "The values leave out spin–orbit coupling."], "values": {"mean_charges_e": {"Sn": 0.73, "Sb": 0.53, "As": -0.68}, "charges_of_unlike_sites_e": {"As1": -0.65, "As2": -0.7}, "mean_basin_volumes_Å3": {"Sn": 22.1, "Sb": 24.2, "As": 25.4}}, "structure": {"cell": {"a": 8.166, "b": 11.523, "c": 4.08}, "sites": [["Sn", "2a", 0, 0, 0], ["Sn", "4f", 0.25, 0.25, 0.5], ["Sb", "2b", 0.5, 0, 0], ["As", "4h", 0.2489, 0, 0.5], ["As", "4i", 0, 0.2498, 0]], "relaxed_in": "r²SCAN", "starting_structure": "a calculated one from the Alexandria database"}, "ground_state": {"method": "r²SCAN", "program": "our DFT code", "energy_above_hull_meV_per_atom": 51, "magnetic_order": "none"}, "run_times": {"this_property": ["Our DFT code, r²SCAN single point with Bader charges (8 atoms, 432 k-points): 25 s on 4 vCPUs (AMD EPYC)."]}}